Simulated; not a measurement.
{"formula": "ZnGaPS", "space_group": "R3m", "property": "surface energy and band edges", "of": {"face": "(0 1 -1 5)", "terminations": ["Zn, with S at 0.27 Å beneath it as cut", "P, with Ga at 0.34 Å beneath it as cut"]}, "method": {"name": "r²SCAN on a slab", "program": "dft"}, "notes": ["The cut breaks 3.1 Ga–P (2.34 Å), 3.1 Ga–S (2.35 Å) and 3.1 Zn–S (2.37 Å) bonds per nm², for the two new faces together.", "The slab's two sides differ, so its energy and stress are their means, and any pair of numbers is in the order of the terminations.", "The slab is bare and stoichiometric. A learned potential (PET-OMat) chose its cut.", "The remaining notes are on the crystal's structure and ground state.", "The gap in r²SCAN is typically 20 to 30% too narrow, by our tests."], "caution": "Some of these results are doubtful; see the notes after them.", "values": {"mean_surface_energy_J_per_m2": null, "ionisation_energy_eV": null, "electron_affinity_eV": null}, "structure": {"cell": {"a": 3.834, "c": 18.836}, "sites": [["Zn", "3a", 0, 0, 0], ["Ga", "3a", 0, 0, 0.4972], ["P", "3a", 0, 0, 0.1242], ["S", "3a", 0, 0, 0.6218]], "relaxed_in": "r²SCAN", "starting_structure": "a calculated one from the Materials Project", "slab": {"atoms": 36, "thickness_A": 22.4, "surface_cell": {"a": 3.83, "b": 8.59, "gamma": 77.1}}}, "ground_state": {"method": "r²SCAN", "program": "dft", "energy_above_hull_meV_per_atom": 25, "magnetic_order": "none"}, "notes_on_the_results": {"notes": ["As cut, the slab has an electric field inside, from a polar cut or from charge that passes between its sides, and it wasn't relaxed. Another termination of this face needn't have one. Such a field tilts a slab's levels, and makes its energy depend on its thickness. So its figures are unreliable, and none is given as a value."], "on_the_method": {"known_error": "None applies, since it gives no value."}}, "run_times": {"this_property": ["The learned potential PET-OMat, first guess at the structure, which DFT may not use (4 atoms): 8 s on 4 vCPUs (Intel Xeon).", "The learned potential PET-OMat, screening and relaxations of candidate slabs, 5 runs (at most 128 atoms): from 33 s (1 face) to 2.8 min (12 faces) on 16 vCPUs (AMD EPYC), summing to 6.6 min.", "r²SCAN relaxation in a fixed cell, 2 runs (9 k-points, cell with vacuum): 16 s (28 atoms, 4 steps) and 22 s (40 atoms, 5 steps) on 16 vCPUs (AMD EPYC).", "r²SCAN single point, 7 runs: from 7 s (4 atoms, 180 k-points) to 60 s (4 atoms, 2,700 k-points) on 4 vCPUs (AMD EPYC), summing to 2.7 min.", "r²SCAN single point, 14 runs: from 18 s (36 atoms, 18 k-points, cell with vacuum) to 3.1 min (56 atoms, 64 k-points, cell with vacuum) on 16 vCPUs (AMD EPYC), summing to 13 min.", "r²SCAN single point, 3 runs (4 atoms): from 4 s (208 k-points) to 64 s (2,835 k-points) on 4 vCPUs, summing to 73 s.", "r²SCAN single point with band energies (40 atoms, 16 k-points, bands at 20 k-points, cell with vacuum): 42 s on 16 vCPUs (AMD EPYC).", "r²SCAN single point with band energies (4 atoms, 108 k-points, bands at 1 k-point): 4 s on 4 vCPUs (AMD EPYC).", "HSE06 single point, 2 runs: 5 s (4 atoms, 108 k-points) and 23 s (28 atoms, 4 k-points, cell with vacuum) on 16 vCPUs (AMD EPYC).", "Together these used 6.1 vCPU-hours.", "These runs were for 7 cuts of its faces together."]}}